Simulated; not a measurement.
{"formula": "Mg2HgTe3", "space_group": "Cc", "property": "point defect", "of": {"defect": "N on Te's site", "site": ["Te", "4a", 0.3771, 0.253, 0.6286]}, "method": {"name": "r²SCAN+rVV10 supercell at one k-point, searched from several starting structures in PBEsol, corrected for its size, and set against HSE06's band edges", "program": "VASP 6.6.1, with our DFT code for the band edges and the permittivity, and pydefect 0.10.1 for the correction", "known_error": "Twenty-four acceptors' levels were 0.26 eV from measured ones on average, and mostly too deep; formation energies were 0.5 eV off for Schottky and Frenkel pairs, nearly all in halides, and a like calculation of neutral oxygen vacancies was 0.8 eV off."}, "notes": ["Charges from +3 to −1 were calculated, in a supercell of 48 atoms whose images lie 12.1 Å apart. There, at one mean-value k-point, away from Γ, VASP relaxed 18 defect structures with PBEsol, and then, with r²SCAN+rVV10, the best at each charge that the defect held. A relaxation stops, often at its first step in the second functional, once it is predicted to gain under 4 meV more in the first or 8 meV in the second, and that gain is counted. One that runs out of steps may have up to 50 meV left. The size correction (after Kumagai and Oba) uses a static permittivity of 10.3 to 11.1 by axis. Of three sites it is on the one that is lowest at a charge of −1, by 0.05 and 0.51 eV in PBEsol. Its other charges were started only there, and on another site its levels may differ.", "Only the nearest neighbours are listed, so longer bonds may be left out.", "The remaining notes are on the crystal's structure and ground state.", "The gap in r²SCAN+rVV10 is typically 20 to 30% too narrow, by our tests.", "With spin–orbit coupling a gap in r²SCAN+rVV10 is usually too narrow, so it needn't be nearer the real one than the gap without."], "caution": "Some of these results are doubtful; see the notes after them.", "values": {"stable_charges": null, "transition_levels": null, "formation_energy_with_fermi_level_at_valence_band_top_eV": null, "formation_energy_with_fermi_level_in_mid_gap_eV": null}, "structure": {"cell": {"a": 7.917, "b": 13.709, "c": 7.936, "beta": 109.59}, "sites": [["Mg", "4a", 0, 0.0827, 0], ["Mg", "4a", 0.0044, 0.2496, 0.5006], ["Hg", "4a", 0.0025, 0.4159, 0.9991], ["Te", "4a", 0.3739, 0.0854, 0.1207], ["Te", "4a", 0.3771, 0.253, 0.6286], ["Te", "4a", 0.3832, 0.4161, 0.128]], "relaxed_in": "r²SCAN+rVV10", "starting_structure": "a calculated one from the Alexandria database"}, "ground_state": {"method": "r²SCAN+rVV10", "program": "our DFT code", "energy_above_hull_meV_per_atom": 12, "magnetic_order": "none"}, "notes_on_the_results": {"notes": ["The band edges are HSE06's, by our DFT code, 2.1 eV apart. Aligned by the mean electrostatic potential, HSE06's valence-band top lies 0.25 eV below r²SCAN+rVV10's, and its conduction-band bottom 0.12 eV above r²SCAN+rVV10's, whose gap is 1.71 eV with the supercell's settings. These values leave out spin–orbit coupling, which narrows the ground state's gap by 0.24 eV. Unless it is said below, a deep level stays put while those edges move, so its depth changes by that edge's shift.", "The defect's levels aren't settled, since at a charge of +3 the whole cell rearranged. Started from the same rearrangement, the perfect supercell gains nothing that matters in PBEsol, so the rearrangement is the defect's own, and reaches too far for this cell.", "The study goes on without counting those runs of the defect, so none of the numbers below is settled. As the Fermi level rises through the gap, the defect's charge goes from 0 to −1. (0/−1) lies 0.22 eV above the valence-band top and 1.85 eV below the conduction-band bottom: its hole traps itself on a single Te (one with 1 Hg and 3 Mg neighbours). That comes from the closed shell's own orbital, counted from the band edge, which avoids the self-interaction that spreads such a carrier. This level moves with that edge, so HSE06's shift is no part of its depth.", "At a charge of −1, it has 3 Mg at 2.04 Å and 1 Hg at 2.25 Å, where Te had 3 Mg at 2.78 Å and 1 Hg at 2.84 Å, and one Hg atom has moved 0.7 Å towards the defect's site. At a charge of 0 the defect has the trapped hole. 56% of its orbital is on one Te, with 17% on another Te nearby. The first Te's 3 bonds to Mg, of 2.79 to 2.90 Å, lengthen by 0.03 Å, and its bond to Hg, of 2.86 Å, lengthens by 0.81 Å. The Te moves 0.34 Å relative to those neighbours.", "Formation energy, not settled: 2.59 eV with the Fermi level in mid-gap (3.41 eV at the valence-band top and 1.55 eV at the conduction-band bottom), under the conditions of growth that favour the defect most, with chemical potentials, counted from the elements at 0 K, of −1.03 eV for N and −0.32 eV for Te, in equilibrium with elemental Hg, N₂ gas at 1000 K and 1 bar and solid HgTe from the Materials Project. These energies put the crystal 12 meV per atom above its competing phases of other formulas, which is within the functional's error, so it is taken as level with them, which narrows the chemical potentials' range or fixes them.", "At a charge of 0 the defect can capture an electron from the conduction-band bottom, which frees 1.85 eV. Its luminescence isn't settled, since its levels aren't, so these numbers are only for information. The atoms then move, by 9.9 amu^½ Å in mass-weighted distance, and give 0.66 eV to phonons, so the emission peaks at 1.20 eV. Of that relaxation, 0.10 eV is the correction for the cell's size, mostly for the ions' polarisation beyond it. The motion and its forces are only those within the cell. By the forces that set off that motion, the phonons' mean energy is 17 meV, and so the Huang–Rhys factor is 39. That makes the band 0.25 eV wide at half its height in the cold, and 0.44 eV at 300 K. The two states' parabolas cross 0.54 eV up, which is the classical barrier to capture without light. Any error in HSE06's gap passes into these energies.", "At a charge of +3 and +2 at least one starting structure didn't settle, or rearranged the whole cell, and is left out.", "These further numbers aren't settled. A state at a charge of +3 isn't counted, since the whole cell rearranged. If it is counted, then by r²SCAN+rVV10's own states, at +3, +2, +1, 0 and −1, without the trapped one, the uncounted state at a charge of +3 misses being stable by 0.13 eV."]}, "run_times": {"this_property": ["Our DFT code, r²SCAN single point, 2 runs (12 atoms): 13 s (3×3×3 k-mesh) and 30 s (96 k-points) on 4 vCPUs (AMD EPYC).", "Our DFT code, r²SCAN single point with band energies (12 atoms, 3×3×3 k-mesh, bands at 80 k-points): 18 s on 16 vCPUs (AMD EPYC).", "Our DFT code, r²SCAN single point with band energies, 4 runs (12 atoms): from 15 s (3×3×3 k-mesh, bands at 8 k-points) to 34 s (60 k-points, bands at 4 k-points) on 4 vCPUs (AMD EPYC), summing to 85 s.", "Our DFT code, HSE06 single point with band energies (12 atoms, 3×3×3 k-mesh, bands at 3 k-points): 2.5 min on 16 vCPUs (AMD EPYC).", "Our DFT code, r²SCAN DFPT Γ-point phonons, permittivity and Born charges with their ground state (12 atoms, 36 k-points, 6×6×6 k-mesh for the density and further k-points of its own for the field's response): 3.6 min on 16 vCPUs (AMD EPYC).", "pydefect, finite-size charge corrections, 23 runs: 2 to 3 s each on 4 vCPUs (AMD EPYC), summing to 64 s.", "Its runs, timed or not, include those on the perfect crystal, and any on an element, but not those behind its hull of competing phases."]}}